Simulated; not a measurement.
{"formula": "Ni3Cu", "space_group": "I4/mmm", "property": "magnetocrystalline anisotropy and orbital moments", "method": {"name": "r²SCAN with spin–orbit coupling, in the projected form, by second variation, summed by tetrahedra", "program": "dft", "known_error": "On 20 ferromagnetic metals in our tests, given their measured structures and orders, it had the measured easy direction for 16 and the anisotropy constant within a factor of two for 10, but another order can reverse its sign. r²SCAN has no unique form for spins that can tilt. On 60 random magnets with small cells, in the DFT code but with smearing, older PAW data and coarser k-meshes, the spin–orbit part in its multicollinear form, which we trust less, differed from the projected form's by a median of 21%, and had the other sign for 6. In the projected form, second variation came within 10% of self-consistent runs for 56 of the 58 of those that had both."}, "notes": ["The anisotropy is for 0 K, and includes the dipolar energy. We haven't tested the orbital moments against measurements.", "An element's sites are numbered as they come in the structure.", "The remaining notes are on the crystal's structure and ground state.", "r²SCAN can give a metal moments that are too large, or that the real one lacks, and can choose the wrong order."], "caution": "The crystal's structure or ground state is in some doubt; see the notes after the results.", "structure": {"cell": {"a": 3.507, "c": 6.966}, "sites": [["Ni", "2a", 0, 0, 0], ["Ni", "4d", 0, 0.5, 0.25], ["Cu", "2b", 0, 0, 0.5]], "relaxed_in": "r²SCAN", "starting_structure": "a calculated one from the Materials Project"}, "values": {"anisotropy_constant_MJ_per_m3": -0.54, "anisotropy_energy_meV_per_magnetic_atom": -0.048, "easy_plane_at_right_angles_to": "c", "direction_is_clear_of_the_k_point_error": true, "field_that_turns_it_out_of_the_plane_T": 2.7, "spin_magnetisation_T": 0.5, "orbital_moments_μB": {"spins along c": {"Ni1": 0.05, "Ni2": 0.041}, "spins along a": {"Ni1": 0.054, "Ni2": 0.047}}}, "ground_state": {"method": "r²SCAN", "program": "dft", "energy_above_hull_meV_per_atom": 41, "magnetic_order": "ferromagnetic"}, "notes_on_the_results": {"notes": ["Spin–orbit coupling is added to the collinear state by second variation. In r²SCAN the spin moments within atomic spheres are Ni1 0.74, Ni2 0.65 μB.", "The spins lie in the plane at right angles to c. Along c they cost 0.048 meV per magnetic atom more, so K = −0.54 MJ/m³, to within about 0.06 from the k-points and how they are summed.", "In meV per magnetic atom, the energy along a less that along c is made of −0.049 from spin–orbit coupling in second variation with smearing, +0.001 from removing the smearing and +0.000 from the dipolar fields between the atoms (without a sample's shape). Half the change in each element's spin–orbit energy is Ni −0.056, Cu +0.008. That splits what two elements cause together equally between them, and would add up to the first part if second order were exact.", "Orbital moments are means over a site's atoms, projected on orthogonalised (Löwdin) atomic orbitals, in second variation, and positive where parallel to the atom's spin.", "As a magnet it has no easy axis, and so no magnetic hardness.", "The dipolar part is summed over the spin density of the run without spin–orbit coupling. It leaves out each atom's field on itself, taking an atom to be all the points that lie nearest to it.", "In its projected form, r²SCAN sees the spin density only along the direction that is being tested, so a tilt of the spins away from that direction has no exchange field.", "The finest k-mesh has 6,912 points. The directions' energies are summed on it by tetrahedra, which have no smearing but converge more slowly with the k-mesh. The density, the spin and orbital moments and the elements' shares have a Gaussian smearing of 0.1 eV. The PAW data and the cutoff, of 528 eV, are the defaults of the DFT code.", "The remaining notes are on the crystal's structure and ground state.", "Another structure of this formula, one from Alexandria in space group R-3m, lies 15 meV per atom below the crystal."]}, "run_times": {"this_property": ["r²SCAN single point (4 atoms, 864 k-points, spin-polarised): 11 s on 4 vCPUs (Intel Xeon).", "NumPy and SciPy, dipolar sum over the spin density: 2 s on 4 vCPUs (Intel Xeon).", "r²SCAN single point with force-theorem magnetic anisotropy, continued from the converged state (4 atoms, 864 k-points, 6,912-point k-mesh for the non-self-consistent bands, spin-polarised): 85 s on 4 vCPUs (Intel Xeon).", "Together these used 6.5 vCPU-minutes."]}}